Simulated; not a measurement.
{"material": "amorphous MgAl₂O₄", "defect": "interstitial H", "method": "These results are calculated by density functional theory, in the hybrid HSE06 unless a key names another functional. The film is modelled by 6 periodic cells, with no surface, which were chosen from 8 for a low energy and a wide gap. First the learned potential PET-MAD-S 1.6 quenched them from the melt at about 60 K/ps, with springs to keep hot anions from pairing. r²SCAN then aged each by keeping whichever of over 100 local disturbances lowered it, and r²SCAN+rVV10 relaxed it to zero stress. Plain r²SCAN then relaxed its atoms once more. Each site is a random hollow of a cell. The film only relaxes about the defect, and isn't melted or annealed with it, so an impurity that was there during growth may be bonded otherwise. The search can move the defect by a bond or more, and to another place at each charge. Our plane-wave PAW DFT code relaxed each charge at fixed volume and spin, first in r²SCAN (500 eV) from distorted starts and from the neighbouring charges' structures, and then in HSE06 (450 eV) from the best of those, at the k-point (¼, ¼, ¼), with Γ too for the band edges. Spin–orbit coupling and zero-point motion are left out. Charged cells have Kumagai and Oba's correction, and vertical levels that of Gake et al., both in our own code, with the film's dielectric constants from perturbation theory in r²SCAN, at Γ in one to three of its cells.", "known_error": "In our tests, mostly on vacancies, H and main-group guests in oxides and nitrides, a site's thermodynamic level in HSE06 moved by 0.05 eV in VASP at the same structures (root mean square), by 0.2 in a cell four times as large, and by 0.2 with 60% more starts, which moved a mean of six sites by 0.1. Most hardly moved, and a few by 1 eV or more. Those starts moved HSE06's vertical levels by 0.4 eV, and formation energies in both HSE06 and r²SCAN by 0.2, apart from two sites in Si₃N₄. Where we compared them, HSE06's gaps of such cells lay from about 1.5 eV under measured ones (SiO₂ and AlN) to about 1 over (Nb₂O₅), so whether a level near an edge is in a real film's gap isn't settled.", "check_against_measurements": "In HSE06, eleven vertical levels in amorphous oxides were 0.9 eV from measured absorption, photoemission and detrapping energies (root mean square), which misses our bar of 0.6, though an absorption also has the attraction that these leave out. The error in a change was 1.2 eV, against 2.1 for predicting none. HSE06's thermodynamic levels in two silicate glasses failed against redox potentials in melts: under 80% of pairs were in order, and changes were worse than predicting none. A melt compensates each charge and these cells don't, and the errors follow the defect's charge, by about 1 eV for each unit.", "definitions": "A level is the Fermi level at which two relaxed charges are equal in energy, whatever barrier lies between them. A vertical level keeps the atoms of its first charge, and has no attraction between electron and hole. Each method's edges are its own highest filled and lowest empty levels of the same cell with nothing added. They can be tail states, and they and the film's own traps can lie on the miscoordinated atoms that a fast quench leaves. U is the level at which a charge gains an electron less that at which it loses one. It is given only at sites where every carrier is on or beside the defect, so its mean needn't be the difference of the mean levels. A carrier counts as spread if under about half of it lies in a sphere of 15 atoms' volume. So small a cell can't hold a shallow, hydrogen-like state. A state with no unpaired electron is spin-restricted. Each method has its own state of each charge, which is the lowest that it found, except that one with a spread carrier has to be 0.7 eV lower to count, and one with a carrier trapped elsewhere 0.5 eV. Charges that weren't tried can be lower, as the film itself can trap further carriers. A bond is any contact within 0.45 Å of the covalent radii's sum that no third atom bridges at over 80°. Formation energies have the Fermi level at the method's own valence edge, and exchange atoms with H₂ molecules. They leave out what the glass itself gained, where undoing the defect shows a gain. An atom's spin or share is that in its Voronoi cell.", "charges_tried": ["+1", "0", "−1"], "site": "4 of 6", "place_angstrom": [6.91, 5.29, 7.91], "the_host_cells_atoms_by_number_of_bonds_in_r2scan": {"Al": {"4": 17, "5": 12, "6": 1}, "Mg": {"4": 2, "5": 10, "6": 3}, "O": {"3": 31, "4": 28, "5": 1}}, "structure_before_relaxing_made_from_the_r2scan_host": {"lattice_angstrom": [[10.444, 0.222, -0.094], [0.224, 10.214, -0.147], [-0.093, -0.145, 10.696]], "positions_angstrom": {"Al1": [1.56, 7.45, 5.1], "Al2": [9.04, 6.85, 1.68], "Al3": [9.81, 1.46, 1.77], "Al4": [3.2, 3.42, 0.84], "Al5": [8.44, 3.86, 2.87], "Al6": [8.09, 1.88, 8.45], "Al7": [9.81, 1.36, 4.62], "Al8": [7.35, 6.23, 4.12], "Al9": [9.14, 6.56, 6.67], "Al10": [1.12, 4.91, 5.64], "Al11": [6.88, 1.6, 2.47], "Al12": [9.56, 4.02, 7.74], "Al13": [4.34, 8.57, 5.95], "Al14": [4.89, 1.39, 5.29], "Al15": [9.99, 6.61, 9.59], "Al16": [1.63, 2.19, 6.66], "Al17": [5.8, 3.65, 0.7], "Al18": [0.41, 9.26, 9.66], "Al19": [5.21, 4.76, 3.37], "Al20": [2.48, 5.48, 3.13], "Al21": [4.63, 5.59, 9.39], "Al22": [2.87, 0.14, 8.32], "Al23": [5.43, 0.89, 10.17], "Al24": [9.54, 8.55, 4.09], "Al25": [2.09, 7.3, 8.08], "Al26": [6.61, 6.91, 7.16], "Al27": [8.11, 9.04, 8.88], "Al28": [4.19, 0.54, 2.51], "Al29": [6.11, 6.61, 1.08], "Al30": [0.45, 1.93, 9.69], "Mg31": [7.06, 9.34, 1.25], "Mg32": [1.3, 8.36, 2.09], "Mg33": [10.09, 9.68, 6.64], "Mg34": [7.19, 3.07, 5.45], "Mg35": [5.02, 8.3, 9.54], "Mg36": [2.17, 4.36, 9.06], "Mg37": [2.09, 2.47, 3.36], "Mg38": [4.05, 5.4, 6.24], "Mg39": [6.93, 9.64, 4.4], "Mg40": [0.44, 4.18, 1.06], "Mg41": [4.25, 7.99, 2.67], "Mg42": [4.82, 2.73, 8.03], "Mg43": [2.34, 0.21, 0.55], "Mg44": [2.3, 10.03, 4.06], "Mg45": [2.82, 6.97, 0.18], "O46": [9.09, 5.72, 8.35], "O47": [3.42, 5.05, -0.1], "O48": [1.19, 6.08, 9.14], "O49": [3.03, 9.58, 2.22], "O50": [10.14, 7.71, 5.7], "O51": [7.15, 3.19, 1.75], "O52": [6.05, 5.21, 0.01], "O53": [2.13, 6.29, 6.5], "O54": [0.07, 0.75, 0.32], "O55": [0.87, 3.11, 7.97], "O56": [8.77, 2.72, 4.21], "O57": [1.8, 3.33, 5.32], "O58": [7.84, 7.93, 4.11], "O59": [1.18, 5.92, 4.21], "O60": [5.8, 6.38, 2.85], "O61": [5.37, 2.8, 6.18], "O62": [1.35, 0.5, 9.12], "O63": [10.02, 5.01, 6.24], "O64": [6.7, 9.49, 9.87], "O65": [6.29, 1.48, 4.11], "O66": [3.06, 1.74, 1.6], "O67": [0.76, 8.47, 8.05], "O68": [2.63, 6.87, 2.15], "O69": [5.97, 6.66, 8.73], "O70": [1.65, 8.66, 0.1], "O71": [5.64, 9.43, 2.85], "O72": [3.16, 1.57, 7.33], "O73": [8.26, 0.61, 2.05], "O74": [6.42, 1.73, 8.91], "O75": [8.63, 5.62, 2.92], "O76": [0.89, 8.78, 4.16], "O77": [5.43, 9.94, 5.75], "O78": [9.87, 8.18, 2.36], "O79": [3.94, -0.04, 9.73], "O80": [4.83, 7.7, 0.66], "O81": [3.22, 8.86, 7.28], "O82": [6.76, 4.44, 4.1], "O83": [4.64, 3.85, 2.01], "O84": [7.59, 6.01, 5.95], "O85": [9.02, 10.15, 4.85], "O86": [0.5, 1.07, 3.29], "O87": [0.56, 0.92, 6.05], "O88": [10.03, 6.04, 0.49], "O89": [8.81, 0.24, 8.41], "O90": [9.7, 3.21, 1.79], "O91": [2.01, 4.08, 2.23], "O92": [7.96, 8.05, 7.43], "O93": [8.31, 2.92, 7.04], "O94": [5.66, 0.99, 1.31], "O95": [7.58, 7.48, 1.01], "O96": [4.03, 4.53, 8.05], "O97": [3.52, 1.23, 4.17], "O98": [3.22, 8.22, 4.66], "O99": [5.18, 7.06, 6.16], "O100": [3.52, 7.06, 9.07], "O101": [1.53, 3.05, 10.5], "O102": [9.43, 8.31, 9.82], "O103": [4.6, 2.6, 10.32], "O104": [3.79, 5.1, 4.29], "O105": [9.31, 2.89, 9.31], "H106": [6.91, 5.29, 7.91]}}, "gap_in_hse06_ev": 5.07, "gap_in_r2scan_ev": 3.99, "levels": [{"charges": "+1/0", "above_valence_edge_in_hse06_ev": 4.99, "below_conduction_edge_in_hse06_ev": 0.08, "above_valence_edge_in_r2scan_ev": 4.12, "notes_on_hse06": ["Here a carrier lies mainly on the film's atoms beyond the defect's first neighbours at charge 0, in a trap that the film has anyway or that the defect made."]}, {"charges": "0/−1", "above_valence_edge_in_hse06_ev": 2.5, "below_conduction_edge_in_hse06_ev": 2.57, "above_valence_edge_in_r2scan_ev": 1.55, "notes_on_hse06": ["Here a carrier lies mainly on the film's atoms beyond the defect's first neighbours at charge 0, in a trap that the film has anyway or that the defect made."]}, {"charges": "+1/−1", "above_valence_edge_in_hse06_ev": 3.74, "below_conduction_edge_in_hse06_ev": 1.32, "above_valence_edge_in_r2scan_ev": 2.83}], "gained_by_the_glass_itself_in_hse06_ev": 0.19, "gained_by_the_glass_itself_in_r2scan_ev": 0.24, "states_in_hse06": [{"charge": "+1", "unpaired_electrons": 0, "carriers": "on or beside the defect", "lowest_of_the_charges_tried_at_fermi_levels": "below 3.74 eV", "formation_energy_in_hse06_ev": -3.39, "formation_energy_in_r2scan_ev": -2.45, "correction_included_in_hse06_ev": 0.25, "bonds_of_the_added_H": "O at 0.96 Å", "unpaired_electrons_tried_in_either_method": [0], "starts": {"HSE06": 1, "r²SCAN": 14}, "largest_force_ev_per_angstrom": 0.029, "relaxed_positions_of_atoms_that_moved_over_0.15_angstrom": {"Al6": [8.02, 1.8, 8.35], "Al9": [9.36, 6.36, 6.53], "Al10": [1.27, 4.88, 5.63], "Al11": [6.89, 1.7, 2.61], "Al12": [9.58, 3.89, 7.67], "Al21": [4.54, 5.26, 9.37], "Al25": [2.26, 7.27, 8.07], "Al26": [6.52, 6.71, 7.19], "Al27": [7.96, 9.09, 9.05], "Mg31": [7.15, 9.36, 1.43], "Mg35": [5.14, 8.39, 9.53], "Mg38": [4.3, 4.88, 6.2], "O46": [9.21, 5.7, 8.24], "O51": [7.12, 3.33, 1.93], "O58": [7.83, 8.01, 3.98], "O61": [5.22, 2.88, 6.17], "O63": [10.11, 4.84, 6.13], "O64": [6.79, 9.71, 10.21], "O69": [6.14, 5.3, 8.24], "O72": [3.18, 1.43, 7.26], "O81": [3.36, 8.77, 7.42], "O82": [6.6, 4.65, 4.39], "O84": [7.72, 6.35, 5.98], "O89": [8.62, 0.12, 8.23], "O92": [6.81, 8.03, 8.26], "O94": [5.62, 1.25, 1.45], "O96": [3.75, 4.31, 8.05], "O99": [5.1, 6.85, 6.22], "O100": [3.83, 6.89, 9.02], "O105": [9.27, 2.77, 9.22], "H106": [6.89, 5.1, 8.81]}}, {"charge": "0", "unpaired_electrons": 1, "carriers": "some trapped elsewhere in the film", "formation_energy_in_hse06_ev": 1.6, "formation_energy_in_r2scan_ev": 1.67, "bonds_of_the_added_H": "O at 0.97 Å", "atoms_with_most_spin": [{"atom": "Mg35", "spin": 0.26, "from_the_added_atom_angstrom": 3.7, "bonds": "O at 2.00, O at 2.01, O at 2.03, O at 2.13 Å"}, {"atom": "Al26", "spin": 0.23, "from_the_added_atom_angstrom": 2.3, "bonds": "O at 1.74, O at 1.80, O at 1.82, O at 1.82 Å"}], "other_minima": [{"uncorrected_energy_over_this_in_hse06_ev": 0.71, "unpaired_electrons": 1, "carriers": "on or beside the defect"}], "unpaired_electrons_tried_in_either_method": [1], "starts": {"HSE06": 3, "r²SCAN": 27}, "largest_force_ev_per_angstrom": 0.027, "relaxed_positions_of_atoms_that_moved_over_0.15_angstrom": {"Al21": [4.57, 5.35, 9.35], "O69": [6.17, 5.62, 8.3], "O92": [8.04, 7.91, 7.52], "O96": [3.82, 4.38, 8.03], "O100": [3.73, 6.93, 9.0], "H106": [6.96, 5.38, 8.8]}}, {"charge": "−1", "unpaired_electrons": 0, "lowest_of_the_charges_tried_at_fermi_levels": "above 3.74 eV", "formation_energy_in_hse06_ev": 4.1, "formation_energy_in_r2scan_ev": 3.21, "correction_included_in_hse06_ev": 0.15, "bonds_of_the_added_H": "Al at 1.62 Å", "other_minima": [{"uncorrected_energy_over_this_in_hse06_ev": 0.34, "unpaired_electrons": 0}], "unpaired_electrons_tried_in_either_method": [0], "starts": {"HSE06": 2, "r²SCAN": 14}, "largest_force_ev_per_angstrom": 0.022, "relaxed_positions_of_atoms_that_moved_over_0.15_angstrom": {"Al6": [8.04, 1.48, 8.22], "Al9": [9.27, 6.53, 6.58], "Al12": [9.58, 3.64, 7.77], "Al13": [4.43, 8.4, 6.02], "Al14": [4.69, 1.33, 5.51], "Al18": [0.55, 9.17, 9.73], "Al21": [4.49, 5.24, 9.27], "Al26": [6.47, 6.5, 7.25], "Al27": [7.99, 8.72, 8.92], "Al30": [0.52, 1.78, 9.7], "Mg36": [1.94, 4.29, 9.07], "Mg38": [4.33, 4.9, 6.28], "Mg42": [5.2, 3.01, 8.11], "Mg45": [2.99, 6.94, 0.2], "O46": [8.85, 7.02, 8.18], "O51": [7.12, 3.31, 1.85], "O54": [0.22, 0.65, 0.38], "O55": [0.88, 2.86, 7.99], "O62": [1.53, 0.43, 9.17], "O63": [10.1, 4.98, 6.49], "O64": [6.85, 9.64, 10.09], "O69": [5.87, 5.05, 8.04], "O70": [1.85, 8.59, 0.09], "O72": [3.19, 1.27, 6.98], "O74": [6.41, 1.63, 8.77], "O81": [3.37, 8.72, 7.41], "O82": [6.64, 4.57, 4.27], "O84": [7.68, 6.22, 5.94], "O89": [8.47, -0.2, 7.99], "O92": [6.51, 7.91, 8.26], "O93": [8.32, 2.68, 6.91], "O94": [5.66, 1.13, 1.38], "O96": [3.56, 4.22, 8.02], "O99": [5.15, 6.81, 6.11], "O100": [3.75, 6.86, 9.03], "O102": [9.51, 8.47, 10.0], "O103": [4.78, 2.69, 10.29], "O105": [9.31, 2.28, 9.15], "H106": [9.38, 4.77, 8.92]}}]}